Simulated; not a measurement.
{"material": "amorphous SiO₂/largely crystalline HfO₂ with an oxide layer of 75% Zr and 25% Pm", "family": "dipole layers between amorphous silica and largely crystalline hafnia", "design": {"dopant": "Zr", "codopant": "Pm", "share": 25}, "added_cations_1e14_per_cm2": {"Pm": 1.81, "Zr": 5.44}, "method": "Learned potentials made this structure. NEP89 quenched the two films, and PET-MAD relaxed them, and then, with every mass set to 25 u, melted the middle of the stack at 5000 K, held it at 3200 K for 4.5 ps, cooled it to 1400 K in 9 ps and then to 100 K, and relaxed it. r²SCAN in our DFT code at 500 eV (PAW, Γ point, dipole correction) then relaxed it for up to 12 steps, towards 0.12 eV/Å. Atoms tagged 0 stayed where the potentials put them, and those tagged 2 moved as one body. The undoped stacks' and crystalline oxides' values were calculated beforehand in our DFT code, with the same PAW files. A threshold shift is the vacuum step of a blank, which is the same stack with a layer of HfO₂, less this stack's. The learned potential is poor for open 4f shells, so it melted La in place of Pm, and only the DFT relaxation tells the two apart. There Pm is trivalent, with its 4f electrons held in the core, so their levels are left out of the gap.", "check_against_measurements": "This method missed its check: for six elements, differences between mean shifts were 0.32 V off, where 0.25 was allowed and predicting no change gives 0.44. That supports a large change's direction, and not its size. The other quantities are unchecked. No measured shift was compared for Pm. No measured shift was compared for Zr.", "limits": "There is no silicon channel, gate metal or fixed charge, and the layer was put at the interface by hand. The potentials have no explicit long-range electrostatics. PET-MAD's energies favour large dipoles more than r²SCAN's do, so it probably exaggerates differences between layers. The slab's free faces can set its gap. The melt's height is fixed by an assumed volume for each oxide, which the added thickness mostly repeats.", "note": "This is one small glass. Its step scatters from glass to glass by 0.6 to 1.2 V, depending on the layer, so only the mean of many is a prediction. A state's shares are as our DFT code divides it among the atoms, and another division would give other shares.", "caution": "Some of these results are doubtful; see the notes after them.", "zero_of_the_shifts": "The blank only adds HfO₂ to HfO₂, which should shift nothing, yet its vacuum step lies 0.26 ± 0.05 V from that of the stack with no layer, for an unknown cause. So the zero of these shifts is unsure by about that much, and those from the blank were mostly more negative than the measured ones. This layer's mean shift is negative from the blank and positive from the stack with no layer, so the calculation doesn't show which way it moves a threshold.", "threshold_shift_of_all_cells_V": {"mean": -0.224, "standard_error": 0.069, "cells": 126, "mean_from_the_stack_with_no_layer": 0.037}, "r2SCAN": {"vacuum_step_hafnia_less_silica_eV": -1.528, "slab_gap_eV": 4.303, "highest_filled_state_shares": {"O": 0.95, "Si": 0.01, "Hf": 0.01, "Zr": 0.03, "Pm": 0.0}, "lowest_empty_state_shares": {"O": 0.4, "Si": 0.0, "Hf": 0.58, "Zr": 0.02, "Pm": 0.0}, "threshold_shift_V": 0.133, "largest_force_left_eV_per_angstrom": 0.081, "dopants": {"Pm": {"effective_coordination_number": 4.31, "oxygen_bond_angstrom": 2.327, "share_of_its_oxygens_on_Si": 0.38, "share_of_its_oxygens_on_Hf": 0.5}, "Zr": {"effective_coordination_number": 5.19, "oxygen_bond_angstrom": 2.092, "share_of_its_oxygens_on_Si": 0.35, "share_of_its_oxygens_on_Hf": 0.54}}, "Si_O_Si_bridges": 42, "oxygens_on_one_Si": 12, "O_O_bonds": 0}, "structure_from_the_learned_potentials": {"cell_angstrom": [10.5, 10.5, 29.0], "elements": "O O Si O Si O O O O O Si Si O O O O O O O Si O O Si O O O O O Si O O O O Si O Si O Si O O Si O O O Si O O O Si O Si Si Si Si Si O O O O O O O O O Si Si Si Si O Si O Si O O O Hf O O O O O O O Hf Hf O O O O O Hf Hf O O O O O O Hf Hf O O Hf O Hf O O Hf Hf O Hf Hf O O Hf O Hf O O Hf O O O O O O Hf O Hf O O Hf O O O Hf O Hf Hf O O Hf Hf O O Zr Pm O O O O O O O O O Pm Zr O Zr O O Zr O O Zr Zr", "tags": "11101100100001111100010011001010101110101001101101000000001100000111111121221212111222211121221111211111122112211222122221212222112211121122211211111111111111111111111", "positions_angstrom": [[1.4, 1.748, 14.526], [10.313, 3.748, 9.115], [2.192, 0.587, 9.377], [2.556, 7.418, 8.571], [10.451, 2.662, 10.337], [9.294, 1.768, 14.862], [2.048, 0.667, 7.744], [3.734, 3.728, 5.81], [1.744, 9.56, 9.664], [0.396, 8.59, 7.526], [4.088, 7.032, 8.22], [5.14, 9.681, 6.691], [4.251, 5.845, 7.133], [4.668, 2.068, 12.471], [5.245, 10.267, 11.89], [8.323, 4.086, 12.495], [0.241, 7.552, 9.976], [0.978, 5.964, 12.154], [7.866, 5.01, 7.421], [4.957, 4.532, 6.494], [5.914, 10.472, 7.893], [8.158, 0.011, 9.247], [1.022, 4.642, 8.384], [4.654, 8.32, 7.43], [6.284, 1.586, 10.296], [6.268, 8.809, 9.941], [7.579, 8.41, 7.722], [7.849, 2.363, 8.16], [0.147, 0.836, 14.991], [9.134, 9.117, 5.649], [0.36, 3.336, 11.739], [1.551, 3.405, 7.472], [7.309, 4.19, 9.819], [1.189, 8.236, 8.874], [7.435, 8.757, 12.318], [0.308, 6.103, 10.657], [4.96, 7.754, 11.96], [7.139, 3.821, 8.24], [3.73, 5.449, 11.796], [9.204, 5.132, 5.278], [2.507, 5.67, 12.86], [6.347, 9.361, 5.616], [3.873, 10.435, 6.018], [1.491, 5.366, 9.744], [6.06, 8.917, 11.538], [7.524, 7.031, 5.535], [6.49, 5.772, 11.54], [1.084, 1.575, 9.98], [2.306, 0.413, 6.16], [3.648, 0.965, 10.064], [7.704, 5.474, 5.872], [7.001, 9.549, 8.716], [0.225, 5.644, 5.666], [2.143, 3.384, 5.93], [7.676, 8.526, 6.096], [5.615, 3.677, 7.711], [6.231, 4.824, 5.466], [2.024, 1.841, 5.427], [4.787, 6.496, 9.589], [8.983, 2.008, 10.553], [0.423, 7.21, 5.21], [0.58, 5.734, 7.259], [1.295, 9.807, 5.494], [1.266, 4.502, 5.101], [0.193, 8.676, 5.934], [4.991, 6.298, 11.196], [7.832, 4.898, 11.192], [7.772, 1.549, 9.598], [9.241, 5.728, 10.84], [8.348, 2.5, 15.993], [7.776, 4.008, 15.675], [4.905, 1.206, 11.139], [9.151, 6.919, 22.064], [5.724, 7.986, 18.273], [7.401, 9.671, 23.838], [5.654, 8.382, 23.458], [3.95, 0.29, 20.226], [2.156, 4.399, 21.874], [7.39, 8.298, 20.088], [3.905, 1.989, 23.897], [2.147, 5.708, 18.292], [7.103, 1.482, 16.222], [2.802, 6.992, 13.696], [9.157, 3.14, 23.462], [0.403, 0.555, 22.364], [5.659, 4.39, 21.878], [0.407, 1.989, 23.891], [3.8, 8.271, 19.858], [0.367, 0.338, 20.196], [7.287, 0.313, 20.204], [9.152, 8.383, 23.457], [9.122, 9.401, 19.822], [3.898, 9.673, 23.832], [7.402, 7.231, 23.885], [0.502, 0.412, 16.559], [1.91, 3.028, 17.675], [3.995, 5.516, 20.126], [2.055, 4.424, 13.783], [7.403, 5.8, 22.358], [7.274, 1.438, 18.42], [7.599, 6.59, 16.467], [5.763, 9.276, 14.646], [5.613, 9.419, 19.781], [9.062, 0.301, 18.386], [2.162, 9.525, 19.79], [3.9, 7.233, 23.884], [3.903, 4.428, 23.83], [2.09, 4.19, 19.614], [0.332, 1.438, 18.39], [0.399, 9.674, 23.829], [3.901, 5.802, 22.358], [7.409, 6.901, 18.546], [7.416, 5.533, 20.147], [7.407, 1.987, 23.899], [3.904, 0.555, 22.37], [0.405, 4.43, 23.826], [9.386, 5.54, 16.047], [5.657, 9.641, 21.88], [2.154, 6.921, 22.06], [5.657, 3.137, 23.465], [2.156, 1.669, 22.076], [5.57, 0.23, 18.202], [5.653, 6.915, 22.068], [2.168, 0.508, 18.436], [2.15, 9.645, 21.874], [9.155, 4.394, 21.875], [2.156, 3.141, 23.46], [5.656, 1.666, 22.083], [3.942, 1.548, 18.256], [7.535, 2.995, 19.785], [9.154, 1.67, 22.078], [7.405, 0.552, 22.371], [0.396, 5.551, 20.22], [1.938, 8.343, 17.976], [5.936, 6.461, 14.384], [2.152, 8.385, 23.454], [9.073, 2.602, 17.489], [5.627, 4.103, 19.704], [0.402, 5.804, 22.352], [7.408, 4.427, 23.833], [9.147, 9.644, 21.878], [9.151, 4.199, 19.791], [0.433, 6.93, 18.587], [0.404, 7.234, 23.88], [5.71, 5.425, 18.121], [2.362, 3.212, 15.593], [5.156, 1.017, 14.529], [3.669, 1.62, 16.226], [0.453, 8.313, 20.063], [4.255, 6.71, 16.364], [0.312, 3.03, 19.716], [9.316, 6.118, 14.138], [0.258, 7.076, 16.405], [2.958, 9.186, 15.337], [4.297, 4.008, 15.451], [0.103, 4.087, 15.375], [7.855, 8.078, 14.332], [1.225, 8.914, 16.037], [5.66, 2.768, 18.17], [5.782, 5.222, 15.912], [10.476, 9.782, 14.503], [9.334, 5.42, 18.181], [10.216, 4.378, 13.303], [3.75, 3.026, 19.725], [9.146, 7.994, 18.326], [4.362, 7.81, 14.646], [3.967, 6.821, 18.424]]}, "structure_after_r2SCAN": {"cell_angstrom": [10.5, 10.5, 29.0], "elements": "O O Si O Si O O O O O Si Si O O O O O O O Si O O Si O O O O O Si O O O O Si O Si O Si O O Si O O O Si O O O Si O Si Si Si Si Si O O O O O O O O O Si Si Si Si O Si O Si O O O Hf O O O O O O O Hf Hf O O O O O Hf Hf O O O O O O Hf Hf O O Hf O Hf O O Hf Hf O Hf Hf O O Hf O Hf O O Hf O O O O O O Hf O Hf O O Hf O O O Hf O Hf Hf O O Hf Hf O O Zr Pm O O O O O O O O O Pm Zr O Zr O O Zr O O Zr Zr", "tags": "11101100100001111100010011001010101110101001101101000000001100000111111121221212111222211121221111211111122112211222122221212222112211121122211211111111111111111111111", "positions_angstrom": [[1.269, 1.957, 14.289], [10.282, 3.77, 9.08], [2.167, 0.596, 9.372], [2.556, 7.418, 8.571], [10.428, 2.687, 10.306], [9.159, 2.005, 14.604], [2.048, 0.667, 7.744], [3.734, 3.728, 5.81], [1.734, 9.56, 9.675], [0.396, 8.59, 7.526], [4.088, 7.032, 8.22], [5.14, 9.681, 6.691], [4.251, 5.845, 7.133], [4.652, 2.167, 12.399], [5.193, 10.338, 11.848], [8.203, 4.075, 12.467], [0.16, 7.55, 9.895], [0.919, 6.101, 12.087], [7.866, 5.01, 7.421], [4.957, 4.532, 6.494], [5.914, 10.472, 7.893], [8.15, 0.006, 9.267], [1.022, 4.642, 8.384], [4.654, 8.32, 7.43], [6.268, 1.613, 10.257], [6.201, 8.826, 9.897], [7.579, 8.41, 7.722], [7.849, 2.363, 8.16], [0.008, 1.062, 14.734], [9.134, 9.117, 5.649], [0.327, 3.424, 11.674], [1.551, 3.405, 7.472], [7.269, 4.215, 9.808], [1.189, 8.236, 8.874], [7.409, 8.855, 12.213], [0.259, 6.124, 10.597], [4.903, 7.85, 11.918], [7.139, 3.821, 8.24], [3.686, 5.56, 11.787], [9.204, 5.132, 5.278], [2.434, 5.835, 12.797], [6.347, 9.361, 5.616], [3.873, 10.435, 6.018], [1.473, 5.374, 9.742], [6.018, 9.0, 11.485], [7.524, 7.031, 5.535], [6.452, 5.841, 11.51], [1.053, 1.591, 9.96], [2.306, 0.413, 6.16], [3.619, 1.006, 10.034], [7.704, 5.474, 5.872], [7.001, 9.549, 8.716], [0.225, 5.644, 5.666], [2.143, 3.384, 5.93], [7.676, 8.526, 6.096], [5.615, 3.677, 7.711], [6.231, 4.824, 5.466], [2.024, 1.841, 5.427], [4.79, 6.515, 9.579], [8.966, 2.029, 10.546], [0.423, 7.21, 5.21], [0.58, 5.734, 7.259], [1.295, 9.807, 5.494], [1.266, 4.502, 5.101], [0.193, 8.676, 5.934], [4.959, 6.372, 11.186], [7.754, 4.922, 11.177], [7.765, 1.548, 9.592], [9.216, 5.702, 10.883], [8.207, 2.764, 15.71], [7.625, 4.275, 15.447], [4.876, 1.272, 11.09], [8.983, 7.232, 21.773], [5.568, 8.276, 18.006], [7.233, 9.984, 23.547], [5.486, 8.695, 23.167], [3.792, 0.6, 19.933], [1.987, 4.712, 21.584], [7.227, 8.602, 19.818], [3.737, 2.302, 23.606], [1.986, 5.996, 18.011], [6.942, 1.762, 15.932], [2.67, 7.19, 13.593], [8.989, 3.453, 23.172], [0.235, 0.868, 22.073], [5.491, 4.703, 21.587], [0.239, 2.302, 23.6], [3.639, 8.574, 19.576], [0.193, 0.638, 19.907], [7.121, 0.621, 19.922], [8.984, 8.696, 23.166], [8.959, 9.696, 19.536], [3.73, 9.986, 23.541], [7.234, 7.544, 23.594], [0.353, 0.635, 16.3], [1.84, 3.289, 17.431], [3.838, 5.825, 19.841], [1.988, 4.579, 13.679], [7.235, 6.112, 22.067], [7.109, 1.735, 18.147], [7.475, 6.864, 16.238], [5.759, 9.48, 14.546], [5.453, 9.709, 19.491], [8.887, 0.584, 18.098], [2.003, 9.808, 19.498], [3.732, 7.546, 23.593], [3.735, 4.741, 23.539], [1.934, 4.487, 19.331], [0.167, 1.705, 18.107], [0.23, 9.987, 23.538], [3.733, 6.115, 22.067], [7.251, 7.196, 18.288], [7.261, 5.833, 19.88], [7.239, 2.3, 23.608], [3.736, 0.868, 22.079], [0.237, 4.742, 23.535], [9.256, 5.782, 15.82], [5.489, 9.954, 21.589], [1.986, 7.234, 21.769], [5.489, 3.45, 23.174], [1.988, 1.982, 21.785], [5.42, 0.518, 17.92], [5.485, 7.228, 21.777], [2.006, 0.792, 18.165], [1.982, 9.958, 21.583], [8.987, 4.707, 21.584], [1.988, 3.454, 23.169], [5.488, 1.979, 21.792], [3.782, 1.835, 18.031], [7.384, 3.297, 19.494], [8.986, 1.982, 21.788], [7.236, 0.865, 22.08], [0.238, 5.853, 19.94], [1.803, 8.623, 17.683], [5.871, 6.697, 14.176], [1.984, 8.698, 23.163], [8.926, 2.87, 17.203], [5.467, 4.4, 19.432], [0.234, 6.117, 22.062], [7.24, 4.74, 23.542], [8.979, 9.957, 21.587], [8.998, 4.491, 19.52], [0.28, 7.232, 18.304], [0.235, 7.546, 23.589], [5.571, 5.71, 17.863], [2.3, 3.374, 15.371], [5.092, 1.149, 14.416], [3.577, 1.818, 15.979], [0.303, 8.613, 19.78], [4.139, 6.973, 16.106], [0.155, 3.329, 19.4], [9.142, 6.328, 13.919], [0.101, 7.354, 16.132], [2.908, 9.468, 15.055], [4.206, 4.24, 15.267], [-0.06, 4.316, 15.172], [7.771, 8.266, 14.24], [1.146, 9.143, 15.706], [5.493, 3.056, 17.912], [5.679, 5.442, 15.688], [10.346, 10.002, 14.246], [9.183, 5.717, 17.931], [10.093, 4.553, 13.135], [3.598, 3.335, 19.485], [8.988, 8.289, 18.058], [4.309, 8.056, 14.401], [3.807, 7.118, 18.136]]}, "notes_on_the_results": {"known_limit": "Where our DFT code holds a lanthanide's 4f shell in the core, it uses pslibrary's PAW files with an added f projector. That projector was set by agreement with VASP, so a repeat in VASP isn't wholly independent. "}, "run_times": ["melt and quench of 2 cells with the learned potential PET-MAD, 64 runs (167 atoms): 2,367 to 5,759 s each on 4 vCPUs (AMD EPYC, Intel Xeon).", "r²SCAN relaxation in our DFT code, 127 runs (167 atoms): 127 to 958 s each on 16 vCPUs (AMD EPYC, Intel Xeon).", "HSE06 single point in our DFT code, 4 runs (167 atoms): 510 to 1,216 s each on 16 vCPUs (AMD EPYC, Intel Xeon)."]}